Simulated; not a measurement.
{"formula": "Fe13Si3", "space_group": "Pm-3m", "property": "magnetocrystalline anisotropy and orbital moments", "method": {"name": "r²SCAN with spin–orbit coupling, by second variation with a local stand-in for r²SCAN's exchange–correlation kernel in the spins' response", "program": "dft", "known_error": "We haven't tested its orbital moments against measurements."}, "notes": ["Orbital moments are means over a site's atoms, within atomic spheres, in second variation, and positive where parallel to the atom's spin.", "The finest k-mesh has 256 points, with 107 empty bands and a smearing of 0.1 eV.", "An element's sites are numbered as they come in the structure.", "The remaining notes are on the crystal's structure and ground state.", "r²SCAN puts the magnetic metals Cr, Fe and Co too low in energy beside many of their compounds, so one that has been made can seem unstable, most of all where that element is among its competing phases.", "r²SCAN can give a metal moments that are too large, or that the real one lacks, and can choose the wrong order."], "structure": {"cell": {"a": 5.661}, "sites": [["Fe", "1a", 0, 0, 0], ["Fe", "1b", 0.5, 0.5, 0.5], ["Fe", "3c", 0, 0.5, 0.5], ["Fe", "8g", 0.2505, 0.2505, 0.2505], ["Si", "3d", 0.5, 0, 0]], "relaxed_in": "r²SCAN", "starting_structure": "a calculated one, made by putting other elements into a structure from the Materials Project or the Crystallography Open Database and relaxing it with the learned potential PET-OMat"}, "values": {"anisotropy_constant_MJ_per_m3": null, "spin_magnetisation_T": 1.99, "orbital_moments_μB": {"spins along a": {"Fe1": 0.036, "Fe2": 0.044, "Fe3": 0.036, "Fe4": 0.058, "Si": 0.003}}}, "ground_state": {"method": "r²SCAN", "program": "dft", "energy_above_hull_meV_per_atom": 17, "magnetic_order": "ferromagnetic"}, "notes_on_the_results": {"notes": ["Spin–orbit coupling is added to the collinear state by second variation. In r²SCAN the spin moments within atomic spheres are Fe1 2.64, Fe2 2.85, Fe3 2.66, Fe4 2.39, Si −0.11 μB.", "The crystal and its order are cubic, so to second order in the coupling no direction is favoured. The fourth-order constant that is left isn't calculated. In a metal it is usually some hundredths of a MJ/m³, but can be much more where an atom has a large orbital moment."]}, "run_times": {"this_property": ["r²SCAN single point with force-theorem magnetic anisotropy (16 atoms, 256 k-points, spin-polarised): 89 s on 4 vCPUs (AMD EPYC)."]}}